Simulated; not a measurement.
{"film": "amorphous In–Zn oxide (In:Zn = 1:3)", "defect": "one H in an oxygen vacancy", "method": "Plane-wave PAW DFT in VASP 6.6.1, with the potentials In_d, Ga_d_GW, Zn, O and H, at 450 eV, in a periodic amorphous cell of about 72 metal atoms, made self-consistent at the one k-point (¼, ¼, ¼). Each run begins with a rough one in PBEsol, which in a charged cell gives a BRMIX warning, as it starts from neutral atoms. Every run is a single point at a structure that r²SCAN relaxed in our DFT code, in a cell that a learned potential had quenched. A defect's structure is a minimum from a search about one site. It needn't be the lowest there, nor its charge the stable one. The cell has one defect for about 100 O, and a uniform background cancels any charge. Its O are matched to the perfect film's by the least movement, which also names any vacant site, and a distance from the defect is from the nearest of that site and its H. r²SCAN and LAK are meta-GGAs, and HSE06 is a screened hybrid. A shift is a core electron's binding energy, as XPS sees it, less its element's mean in the perfect cell. An initial-state shift has no hole, and is that of the depth of r²SCAN's 1s level, for the metals too. A shift with the hole comes from the cost in total energy of taking an electron from one atom's O 1s, In 3d, Ga 2p or Zn 2p shell and out of the cell, while the valence electrons relax, without spin, and the atoms and the other core electrons are held. That cost less the 1s level's depth is set against its mean over eight O, or two atoms of that metal, drawn at random from the perfect cell, and the difference is added to the initial-state shift. A defect's cell is aligned with the perfect one on the levels of the half of the atoms that lie furthest from the defect. The atoms described are any hydroxyl's O, the nearest metal to any H on metal and, where electrons are trapped, the nearby metal or pair of metals whose spheres gain most s electrons in r²SCAN. Beside an H, those must also match the metals that hold the electrons in our DFT code. If that leaves no O or no metal, the most changed one is added, which is that within 4 Å whose 1s level the defect moves most, up or down. In, Ga and Zn count as bonded to O within 2.65, 2.35 and 2.5 Å, and to H within 2.45, 2.2 and 2.25, and H to O within 1.3.", "film's_making": "The film is modelled by 7 cubic, periodic and stoichiometric cells of 153 atoms, with no surface and no hydrogen of their own. A learned potential cooled each from a melt, at 30 K/ps from 1,900 to 700 K, at no pressure. Most compositions were cooled more slowly, but those like this one then tend to crystallise. 3 more of this film's cells were dropped for beginning to crystallise. r²SCAN relaxed the cells to zero pressure, though a cube keeps a shear stress of about 1 GPa, and aged them: it put a vacancy (neutral, and +2) or a proton at each O, or a hydride beside each metal atom, relaxed, undid that and relaxed again, and kept any form that was over 0.04 eV lower with no O–O or metal–metal bond. A wider search can still find lower ones. A sputtered or ALD film isn't made so, and its structure may differ.", "known_errors": "An initial-state shift can have the wrong sign beside a defect: in our first 450 or so defects, r²SCAN's hole added 0.4 to 1.0 eV at a hydroxyl, and took 0.3 to 1.0 eV from a metal with trapped electrons, 0.2 ± 0.1 from a hydride's metal and 0.1 ± 0.2 from an O beside a vacancy. Beside a charged defect that was alone, with no free carriers, the shifts would be roughly 0.2 eV higher for each positive charge and lower for each negative one, which can be 100% of them, and that isn't added. The few drawn atoms leave the zero of the shifts with a hole unsure by about 0.04 eV, or 8% of a shift of 0.5 eV. In five defects' cells, a cutoff of 600 eV or four k-points moved r²SCAN's shifts by at most 0.01 eV, or 2% of their mean size. Between gases, such shifts were within about 5% of those of PySCF with all electrons, though each metal had only two or three gases. No larger cell was tried, and no second code has repeated a film.", "lab_check": "Against hydroxyls' measured O 1s shifts in eight crystalline hydroxides and oxyhydroxides, r²SCAN's were 14% (0.16 eV) off on average, mostly too small, which passes our bar of 25%. LAK's and HSE06's were 12% off. In amorphous InGaZnO₄, ZnGa₂O₄ and ZnAl₂O₄, seven separations of O 1s from a metal's line, less the same in that metal's own oxide, were 92% (0.23 eV) off in r²SCAN, which misses that bar, though the sources themselves scatter by 0.1 to 0.3 eV. The shifts of metal–metal bonds in GaSe and InSe had the right sign and were 33% too small, but are too few for a test. No shift at a vacancy or a hydride was checked.", "series": "XPS shifts: single H atoms in oxygen vacancies in amorphous In–Zn oxide (In:Zn = 1:3)", "cell": {"name": "cell 6, site 146", "atoms_with_no_defect": "In18 Zn54 O81", "side_Å": 12.46, "film's_density_g/cm³": 6.03}, "charge": "−1", "hydrogen_is": "H on metal", "metals_about_the_vacant_site_in_the_perfect_film": "InZn3", "atoms_within_4_Å_of_the_defect_or_described_below,_by_their_numbers_in_this_cell,_xyz_in_Å": "the vacant site: -0.76 -0.99 -1.40; H 152: 0.00 0.00 0.00; Zn 23: 0.08 0.19 -1.88; Zn 66: 0.16 -0.97 1.38; Zn 67: -1.91 -0.91 -2.85; In 7: -0.15 -3.05 -1.15; Zn 54: -2.13 0.71 0.23; O 118: -2.77 0.60 -1.59; O 81: -0.64 0.40 2.67; O 109: 1.95 0.70 -1.96; O 77: -1.46 2.46 0.42; O 92: -0.07 -2.86 0.98; O 91: 2.98 -0.27 0.66; Zn 56: 2.69 -0.90 -1.17; O 114: -2.77 -0.83 1.09; Zn 69: -0.49 2.29 2.06; O 108: -2.40 -3.44 -0.37; O 119: 1.94 -2.58 -1.78; O 101: 1.68 -1.22 2.62; O 72: -0.37 2.08 -2.70; Zn 59: -0.44 3.21 -1.01; O 149: -0.82 -4.20 -2.73; In 2: 2.37 0.83 2.41; O 127: -1.59 -1.39 -4.76; Zn 64: -3.77 -2.10 0.04; Zn 19: -2.33 2.00 -2.81; Zn 58: 2.52 2.52 -1.33; O 82: -3.79 -0.56 -3.70; Zn 37: -2.61 -4.34 -2.05; O 78: 1.38 2.75 2.40", "about_this_form": ["In r²SCAN this form's highest filled level lies over the conduction edge or within 0.3 eV of it, so in a larger cell the band may take its electrons.", "Its H is bonded as at charge +1, and metals nearby trap the two further electrons. Except in Ga-rich films with no In, such forms nearly always lie over their site's form at +1 in HSE06, even with the Fermi level at the conduction edge."], "atoms": [{"line": "O 1s of atom 77", "is": "the most changed O within 4 Å", "neighbours_(and_how_many_O_each_metal_has)": "Zn at 1.89 Å (3 O), Zn at 1.91 Å (4 O), Zn at 1.92 Å (4 O)", "from_the_defect_Å": 2.89, "in_the_perfect_film": "Zn at 1.92 Å (4 O), Zn at 1.94 Å (4 O), Zn at 1.95 Å (4 O), Zn at 2.19 Å (4 O)", "moved_from_there_Å": 1.19, "initial-state_shift_in_r²SCAN_eV": -0.19, "of_which_the_change_from_the_perfect_film_eV": -0.47, "shift_with_the_hole_eV": {"r²SCAN": -0.11, "LAK": -0.13, "HSE06": -0.16}}, {"line": "Zn 2p of atom 66", "is": "the nearest metal to an H on metal", "neighbours": "O at 1.95, 1.98 and 2.05 Å; H at 1.70 Å; nearest metal In at 3.03 Å", "from_the_defect_Å": 1.7, "in_the_perfect_film": "O at 1.85, 1.91 and 1.91 Å; nearest metal Zn at 2.89 Å", "moved_from_there_Å": 0.64, "initial-state_shift_in_r²SCAN_eV": 0.54, "of_which_the_change_from_the_perfect_film_eV": -0.4, "shift_with_the_hole_eV": {"r²SCAN": 0.11, "LAK": 0.1, "HSE06": 0.1}}, {"line": "Zn 2p of atom 67", "is": "a metal with a share of the trapped electrons", "neighbours": "O at 2.00, 2.09 and 2.14 Å; nearest metal Zn at 2.47 Å", "from_the_defect_Å": 1.85, "in_the_perfect_film": "O at 1.95, 1.96, 2.03 and 2.09 Å; nearest metal Zn at 2.94 Å", "moved_from_there_Å": 0.2, "s_electrons_gained_in_r²SCAN": 0.07, "initial-state_shift_in_r²SCAN_eV": 0.88, "of_which_the_change_from_the_perfect_film_eV": 0.36, "shift_with_the_hole_eV": {"r²SCAN": 0.12, "LAK": 0.12, "HSE06": 0.08}}, {"line": "Zn 2p of atom 23", "is": "a metal with a share of the trapped electrons", "neighbours": "O at 1.94 and 2.10 Å; H at 1.89 Å; nearest metal Zn at 2.47 Å", "from_the_defect_Å": 1.53, "in_the_perfect_film": "O at 1.88, 1.93, 1.99 and 2.19 Å; nearest metal Zn at 2.72 Å", "moved_from_there_Å": 0.49, "s_electrons_gained_in_r²SCAN": 0.07, "initial-state_shift_in_r²SCAN_eV": 1.16, "of_which_the_change_from_the_perfect_film_eV": 0.78, "shift_with_the_hole_eV": {"r²SCAN": 0.21, "LAK": 0.19, "HSE06": 0.19}}], "other_atoms_within_4_Å": {"columns": "the atom (and its neighbours), its distance from the defect in Å, its initial-state shift in r²SCAN, and the change in that from the perfect film, in eV", "rows": ["In 7 (5 O, was 6 O) 2.17 -0.01 0.36", "Zn 54 (3 O, was 4 O) 2.26 0.25 0.18", "O 118 (InZn3) 2.56 -0.06 0.09", "O 81 (InZn3) 2.78 0.04 -0.44", "O 109 (Zn4) 2.85 -0.02 -0.14", "O 92 (InZn3) 3.03 -0.05 -0.30", "O 91 (InZn3) 3.06 -0.16 -0.12", "Zn 56 (4 O) 3.07 -0.07 0.01", "O 114 (InZn2) 3.09 -0.35 -0.04", "Zn 69 (4 O) 3.12 -0.06 -0.32", "O 108 (InZn3) 3.13 -0.18 0.03", "O 119 (In2Zn2) 3.16 0.59 0.06", "O 101 (InZn3) 3.35 -0.38 -0.11", "O 72 (InZn3) 3.35 0.16 -0.05", "Zn 59 (4 O) 3.40 0.02 -0.36", "O 149 (InZn2) 3.47 -0.69 0.04", "In 2 (5 O) 3.48 0.10 -0.02", "O 127 (InZn3) 3.49 -0.15 -0.15", "Zn 64 (4 O) 3.51 -0.28 0.03", "Zn 19 (4 O) 3.66 0.18 0.04", "Zn 58 (4 O) 3.80 -0.13 0.03", "O 82 (In2Zn2) 3.82 -0.60 0.02", "Zn 37 (4 O) 3.88 -0.26 0.04", "O 78 (In2Zn2) 3.91 0.48 0.04"]}, "initial-state_shifts_in_r²SCAN_of_the_cell's_80_O": {"mean_change_from_the_perfect_film_of_the_15_within_4_Å_eV": -0.1, "greatest_eV": {"here": 0.59, "at_the_same_sites_in_the_perfect_film": 0.8}, "number_over_+0.8_eV": {"here": 0, "at_the_same_sites_in_the_perfect_film": 1}}, "rough_addition_to_the_shifts_beside_the_defect_if_it_were_alone,_with_no_background_or_free_carriers,_as_a_point_charge_in_the_film's_calculated_static_permittivity_eV": -0.2, "mean_seconds_for_one_hole_on_16_vCPUs,_with_the_last_two_starting_from_r²SCAN's_orbitals": {"the start in PBEsol": 204, "r²SCAN": 328, "LAK": 366, "HSE06": 1986}, "run_times": ["r²SCAN ground state, with core levels and field gradients, in VASP, 2 runs (153 atoms): 523 to 536 s each on 16 vCPUs (AMD EPYC, Intel Xeon).", "single points with a core hole in r²SCAN, then LAK, then HSE06, in VASP, 4 runs (153 atoms): 2,320 to 3,469 s each on 16 vCPUs (AMD EPYC, Intel Xeon).", "LAK ground state, with core levels and field gradients, in VASP (153 atoms): 747 s on 16 vCPUs (AMD EPYC).", "HSE06 ground state, with core levels and field gradients, in VASP (153 atoms): 2,179 s on 16 vCPUs (Intel Xeon)."]}